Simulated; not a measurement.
{"formula": "AlBO3", "space_group": "R-3c", "property": "band gap", "method": {"name": "HSE06, without phonons or spin–orbit coupling, but for the values that name the coupling", "program": "dft"}, "notes": ["HSE06's band edges were sought on its k-mesh, at points where the ground state's bands lie at or near their edges, and where its own levels pointed to a narrower gap. So a place that symmetry doesn't fix is usually taken from those bands, and is only rough.", "Coordinates of k are in the reciprocal axes of the conventional cell."], "structure": {"cell": {"a": 4.465, "c": 13.752}, "sites": [["Al", "6b", 0, 0, 0], ["B", "6a", 0, 0, 0.25], ["O", "18e", 0.3085, 0, 0.25]], "relaxed_in": "r²SCAN", "starting_structure": "a measured one from the Crystallography Open Database"}, "values": {"band_gap_eV": 7.94, "gap_type": "indirect", "valence_top_at": "Γ", "conduction_bottom_at": "near k = (0.01, 0, 0.68)", "least_direct_gap_eV": 8.06, "least_direct_gap_at": "near k = (0.03, 0, 0.43)", "band_gap_with_spin_orbit_eV": 7.93}, "ground_state": {"method": "r²SCAN", "program": "dft", "energy_above_hull_meV_per_atom": 1, "band_gap_eV": 6.85, "magnetic_order": "none"}, "notes_on_the_results": {"notes": ["The gap with spin–orbit coupling is HSE06's, less the 0.01 eV that the coupling takes from the gap in r²SCAN on this structure."], "on_the_method": {"known_error": "In our tests on 19 crystals other than halides to which it gave over 6 eV, HSE06 missed the measured gap, mostly an edge of absorption, by 0.65 eV on average, and was usually too narrow."}}, "run_times": {"this_property": ["HSE06 single point with band energies (10 atoms, 108 k-points, bands at 2 k-points): 11 s on 16 vCPUs (AMD EPYC).", "r²SCAN+SOC single point with band energies (10 atoms, 100 k-points, with a search for the band edges): 9 s on 16 vCPUs (AMD EPYC).", "Together these used 5.3 vCPU-minutes.", "Of these, the runs added for a study of the band edges with spin–orbit coupling used 2.4 vCPU-minutes."]}}